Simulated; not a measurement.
{"series": "RhO(chd)* (chd is 1,3-cyclohexadiene, C6H8), on the clean faces of conductors", "what_changes": "the face", "about": "These values are gathered from the members' own records, and the series may have further members that aren't given here. A pair of members is compared in the methods that have both. The methods disagree on it if two put it in opposite orders, each by more than any stated margin, and it's otherwise too close to tell if one is within that margin. Signs are counted likewise. A percentage is null where the mean size is within the margin. Agreement between methods doesn't show that they're right.", "quantities": [{"quantity": "the energy of Rh(solid) + 6 CH4(g) + H2O(g) → RhO(chd)* + 9 H2(g), in eV", "methods_and_checks": ["Plane-wave PAW DFT. rev-vdW-DF2 made the structures and vibrations, from starts that learned potentials proposed, and r²SCAN+rVV10, optB88-vdW and RPBE are single points on those structures. optB88-vdW is close kin to rev-vdW-DF2, so their agreement shows little, and RPBE has no dispersion, so it binds large fragments too weakly. A star marks what is adsorbed. Each fragment is alone in its cell on a clean face, where a film that grows is crowded and rough. Energies are electronic, with no zero-point energy unless they say so. Against 9 binding energies of H, O and small molecules on Ru, Rh and Ir, derived from measurements, the mean absolute error was 0.33 eV (29% of the mean size) in rev-vdW-DF2, 0.49 (43%) in r²SCAN+rVV10, 0.33 (29%) in optB88-vdW and 0.29 (25%) in RPBE. In rev-vdW-DF2, all of them were too strong. RPBE's error is mostly that of NH₃ and two alkanes, which it binds too weakly or not at all. In rev-vdW-DF2, 7 differences between them of over 0.2 eV (0.61 on average) were 25% off, and 100% had the right sign. So rev-vdW-DF2 missed our pass mark (0.2 eV and 25%, with differences under 50% off and 85% right in sign). Trends between faces are barely tested. No measured case had a halogen, a precursor or a large ligand, or was on Mo or a compound. In all 26 whole reactions that were checked against tabulated enthalpies (of metal halides, carbonyls and RuO₄), all four methods put the way from the gaseous precursor to the film too far uphill, by a mean 1.6 to 1.9 eV a molecule (47% to 57% of the mean size). Their spread doesn't show this error, and how it's shared among the steps is unknown."], "members": [{"member": "Rh(100)", "rev-vdW-DF2": 5.12, "r²SCAN+rVV10": 5.5, "optB88-vdW": 5.04, "RPBE": 7.7}, {"member": "Rh(111)", "rev-vdW-DF2": 5.93, "r²SCAN+rVV10": 6.45, "optB88-vdW": 5.8, "RPBE": 8.09}, {"member": "Rh(211)", "note": "It has a ring that lies on the slab, and holds its Rh by only one carbon, so it's well on the way to splitting.", "rev-vdW-DF2": 4.54, "r²SCAN+rVV10": 5.0, "optB88-vdW": 4.46, "RPBE": 7.06}], "agreement": {"margin": 0.05, "all methods but RPBE": {"on_each_member's_sign": {"agree": 3, "disagree": 0}, "on_each_pair's_order": {"agree": 3, "disagree": 0}}, "all methods": {"on_each_member's_sign": {"agree": 3, "disagree": 0}, "on_each_pair's_order": {"agree": 3, "disagree": 0}}, "r²SCAN+rVV10 against rev-vdW-DF2": {"on_each_member's_sign": {"agree": 3, "disagree": 0}, "on_each_pair's_order": {"agree": 3, "disagree": 0}, "mean_difference": 0.453, "mean_absolute_difference_as_percent_of_the_mean_size": 8.7, "mean_absolute_difference_in_changes_between_members_as_percent_of_their_mean_size": 10.1}, "optB88-vdW against rev-vdW-DF2": {"on_each_member's_sign": {"agree": 3, "disagree": 0}, "on_each_pair's_order": {"agree": 3, "disagree": 0}, "mean_difference": -0.0967, "mean_absolute_difference_as_percent_of_the_mean_size": 1.9, "mean_absolute_difference_in_changes_between_members_as_percent_of_their_mean_size": 3.6}, "RPBE against rev-vdW-DF2": {"on_each_member's_sign": {"agree": 3, "disagree": 0}, "on_each_pair's_order": {"agree": 3, "disagree": 0}, "mean_difference": 2.42, "mean_absolute_difference_as_percent_of_the_mean_size": 46.6, "mean_absolute_difference_in_changes_between_members_as_percent_of_their_mean_size": 30.2}}}]}